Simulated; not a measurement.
{"formula": "ZnFe2F6", "space_group": "P2_1/c", "property": "band gap", "method": {"name": "HSE06, without phonons or spin–orbit coupling", "program": "dft", "known_error": "In our tests on 44 magnetic insulators of 3d metals, HSE06 missed the measured gap, mostly an edge of absorption, by 0.7 eV on average, and was usually too wide."}, "notes": ["Excitations within a partly filled d shell can absorb light far below this gap.", "The remaining notes are on the crystal's structure and ground state.", "r²SCAN+U can choose the wrong magnetic order, or give one to a crystal that really has none."], "structure": {"cell": {"a": 5.442, "b": 4.821, "c": 10.149, "beta": 121}, "sites": [["Zn", "2a", 0, 0, 0], ["Fe", "4e", 0.3155, 0.0013, 0.8132], ["F", "4e", 0.0044, 0.2256, 0.1687], ["F", "4e", 0.3223, 0.1981, 0.9967], ["F", "4e", 0.3331, 0.7282, 0.6705]], "relaxed_in": "r²SCAN+U (U = 2.5 eV on Fe)", "starting_structure": "a calculated one from the Alexandria database"}, "values": {"band_gap_eV": 3.29, "gap_type": "direct", "valence_top_at": "Γ", "conduction_bottom_at": "Γ", "least_direct_gap_eV": 3.29, "sizes_of_the_largest_moments_within_atomic_spheres_μB": {"Fe": 3.45}}, "ground_state": {"method": "r²SCAN+U", "program": "dft", "energy_above_hull_meV_per_atom": 48, "band_gap_eV": 2.57, "magnetic_order": "antiferromagnetic"}, "notes_on_the_results": {"notes": ["The remaining notes are on the crystal's structure and ground state.", "Another structure of this formula, one from Alexandria in space group P4_2/mnm, lies 45 meV per atom below the crystal."]}, "run_times": {"this_property": ["HSE06 single point with band energies (18 atoms, 32 k-points, bands at 4 k-points, spin-polarised): 88 s on 16 vCPUs (AMD EPYC)."]}}